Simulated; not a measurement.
{"formula": "BaSrCaSeO6", "space_group": "F-43m", "property": "Seebeck coefficient against doping and temperature", "of": {"carriers": "electrons"}, "method": {"name": "Boltzmann equation at a constant relaxation time, on HSE06's bands with spin–orbit coupling, as our own script fitted them to its levels and r²SCAN's", "program": "The DFT code and BoltzTraP2 26.3.1", "known_error": "In our only tests with gaps over 1 eV in r²SCAN, on three oxides and TiCoSb, whose gaps reach 2.2 eV, it fell short of all 14 measured coefficients, typically by a third."}, "notes": ["BoltzTraP2 interpolated the bands from 66 k-points that symmetry leaves distinct, and misses further points near the edges by about 1 meV.", "Each mass is that of one parabolic band with as many electrons and the same conductivity or Seebeck coefficient.", "While one sign of carrier conducts, the coefficient depends on how the relaxation time changes with energy, and not on its length. The second set of values has scattering in proportion to the density of states, which in doped crystals missed measurements by more, nearly always falling short, and sometimes had the wrong sign.", "Doping only moves the Fermi level in the static crystal's bands, which is crude at 10²¹ per cm³. Phonon drag and polarons are left out, and whether the crystal can be so doped or so heated isn't calculated.", "The remaining notes are on the crystal's structure and ground state.", "The gap in r²SCAN is typically 20 to 30% too narrow, by our tests."], "caution": "The crystal's structure or ground state is in some doubt; see the notes after the results.", "structure": {"cell": {"a": 8.111}, "sites": [["Ba", "4a", 0, 0, 0], ["Sr", "4b", 0.5, 0.5, 0.5], ["Ca", "4c", 0.25, 0.25, 0.25], ["Se", "4d", 0.75, 0.75, 0.75], ["O", "24g", 0.5273, 0.25, 0.25]], "relaxed_in": "r²SCAN", "starting_structure": "a calculated one from the Materials Project"}, "values": {"net_doping_per_cm3": [1e+18, 1e+19, 1e+20, 1e+21], "seebeck_coefficient_microvolt_per_K": {"300 K": [-405, -214, -70, -43], "600 K": [-498, -302, -130, -76], "900 K": [-563, -367, -188, -102]}, "seebeck_coefficient_with_scattering_by_density_of_states_microvolt_per_K": {"300 K": [-353, -169, -40, 21], "600 K": [-442, -248, -80, 33], "900 K": [-494, -297, -114, 20]}, "conductivity_over_relaxation_time_1e18_per_ohm_m_s": {"300 K": [0.054, 0.53, 4.9, 32], "600 K": [0.051, 0.5, 4.7, 31], "900 K": [0.046, 0.46, 4.3, 29]}, "fermi_level_above_the_conduction_band_bottom_eV": {"300 K": [-0.06, 0.01, 0.14, 0.47], "600 K": [-0.17, -0.04, 0.13, 0.45], "900 K": [-0.31, -0.13, 0.09, 0.42]}, "conductivity_mass_in_electron_masses": {"300 K": [0.52, 0.53, 0.57, 0.87], "600 K": [0.56, 0.56, 0.6, 0.9], "900 K": [0.61, 0.61, 0.66, 0.97]}, "seebeck_mass_in_electron_masses": {"300 K": [0.5, 0.5, 0.52, 1.4], "600 K": [0.52, 0.52, 0.54, 1.3], "900 K": [0.57, 0.58, 0.62, 1.2]}, "highest_power_factor_over_relaxation_time_1e10_W_per_m_K2_s": {"300 K": 6.0, "600 K": 18, "900 K": 30}, "doping_at_that_power_factor_per_cm3": {"300 K": 1e+21, "600 K": 1e+21, "900 K": 1e+21}, "seebeck_coefficient_at_that_power_factor_microvolt_per_K": {"300 K": -43, "600 K": -76, "900 K": -102}, "with_a_coefficient_of_at_least_100_microvolt_per_K": {"highest_power_factor_over_relaxation_time_1e10_W_per_m_K2_s": {"300 K": 2.9, "600 K": 8.0}, "doping_at_that_power_factor_per_cm3": {"300 K": 3e+19, "600 K": 1e+20}, "seebeck_coefficient_at_that_power_factor_microvolt_per_K": {"300 K": -136, "600 K": -126}}, "gap_of_these_bands_eV": 4.47}, "ground_state": {"method": "r²SCAN", "program": "dft", "energy_above_hull_meV_per_atom": 10, "magnetic_order": "none"}, "notes_on_the_results": {"notes": ["The bands are r²SCAN's, corrected by a fit to HSE06's own levels at 52 k-points. Near the edges the fit misses a point that is left out of it by about 1 meV, on average.", "The bands have a gap of 4.47 eV, against a gap of 3.27 eV in r²SCAN with spin–orbit coupling.", "Within 0.3 eV of their bottom, the conduction bands have minima at Γ (one valley).", "The highest power factor is sought among the dopings of 10¹⁷ to 10²¹ per cm³ that give the coefficient the carriers' own sign, and leave the Fermi level within 0.5 eV of the gap. At 300, 600 and 900 K it is still rising at one of those limits. At 300 and 600 K its coefficient is under 100 μV/K in size, so the carriers' own conduction of heat would leave a poor thermoelectric.", "The remaining notes are on the crystal's structure and ground state.", "Learned potentials relaxed some other structures of this formula and put them higher, and DFT didn't calculate them, so one may still be lower."]}, "run_times": {"this_property": ["r²SCAN+SOC single point with band energies, 5 runs (10 atoms, 4×4×4 k-mesh): from 17 s (bands at 2 k-points) to 35 s (bands at 20 k-points) on 4 vCPUs (Intel Xeon), summing to 2.0 min.", "r²SCAN+SOC single point with band energies (10 atoms, 4×4×4 k-mesh, bands at 59 k-points): 18 s on 16 vCPUs (Intel Xeon).", "Gaussian-process model of a hybrid's correction to the bands, 3 runs: 1 to 2 s each on 4 vCPUs (AMD EPYC), summing to 4 s.", "HSE06+SOC single point with band energies, 2 runs (10 atoms, 3×3×3 k-mesh, light settings): 1.7 min (bands at 20 k-points) and 2.0 min (bands at 28 k-points) on 16 vCPUs.", "BoltzTraP2, band interpolation and Boltzmann transport (10 atoms, 14 bands, 66 irreducible k-points): 8 s on 4 vCPUs (AMD EPYC).", "BoltzTraP2, band interpolation and search for valleys (10 atoms, 14 bands, 66 irreducible k-points): 4 s on 4 vCPUs (AMD EPYC).", "Together these used 74 vCPU-minutes."]}}